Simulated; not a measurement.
{"formula": "Na2Cu2US4", "space_group": "C2/m", "property": "Bader charges", "method": {"name": "r²SCAN, with Bader's analysis of the density", "program": "our DFT code", "known_error": "In our tests on over 100 crystals, our DFT code's and VASP's mean charges of an element differed by 0.01 e in the median, and by about 0.3 e at most, in perchlorates, where our DFT code's match a calculation with all the electrons."}, "notes": ["Sites are numbered by element in the order of the structure's list, and are given only where an element's atoms differ by 0.05 e or more.", "A Bader charge is not an oxidation state: in a salt it's usually smaller, and in an alloy it also counts how the atoms share the space.", "Our own script averages the atoms' charges, and gives any maximum of the density on a bond between two like atoms of a non-metal or metalloid to those atoms.", "The values leave out spin–orbit coupling.", "The remaining notes are on the crystal's structure and ground state.", "A partly filled 5f shell has several states in r²SCAN, and a calculation can end in one that is up to 0.1 eV per atom above the lowest, with another gap and another ranking of the magnetic orders.", "The ground state's moments on uranium are the spins alone, without the orbital moments that spin–orbit coupling brings. The real moments on uranium, and their order, may be quite different, or they may vanish.", "r²SCAN puts the filled 5f levels of uranium too high and the empty ones too low, so the real gap may be much wider than r²SCAN's.", "With spin–orbit coupling a gap in r²SCAN is usually too narrow, so it needn't be nearer the real one than the gap without.", "r²SCAN can choose the wrong magnetic order, or give one to a crystal that really has none."], "caution": "The crystal's structure or ground state is in some doubt; see the notes after the results.", "values": {"mean_charges_e": {"Na": 0.88, "Cu": 0.44, "U": 2.01, "S": -1.16}, "charges_of_unlike_sites_e": {"S1": -1.12, "S2": -1.2}, "mean_basin_volumes_Å3": {"Na": 9.9, "Cu": 12.9, "U": 19.0, "S": 28.9}}, "structure": {"cell": {"a": 14.068, "b": 3.875, "c": 7.25, "beta": 114.23}, "sites": [["Na", "4i", 0.1338, 0, 0.5652], ["Cu", "4i", 0.3166, 0, 0.0119], ["U", "2a", 0, 0, 0], ["S", "4i", 0.2101, 0, 0.1964], ["S", "4i", 0.4864, 0, 0.252]], "relaxed_in": "r²SCAN", "starting_structure": "a calculated one from the Alexandria database"}, "ground_state": {"method": "r²SCAN", "program": "our DFT code", "energy_above_hull_meV_per_atom": 8, "magnetic_order": "antiferromagnetic", "kind_of_order_is_decided_in_this_method": false}, "notes_on_the_results": {"notes": ["The remaining notes are on the crystal's structure and ground state.", "The magnetic order is undecided, since the lowest states are too close to rank with confidence.", "The gap depends on the order: in r²SCAN and on the same k-points, another state, with a net moment of 2.0 μB per formula unit, has a gap that is 0.19 eV narrower."]}, "run_times": {"this_property": ["Our DFT code, r²SCAN single point with Bader charges (18 atoms, 120 k-points, spin-polarised): 1.7 min on 16 vCPUs (Intel Xeon)."]}}